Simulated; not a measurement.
{"formula": "LaNiO3", "space_group": "R-3c", "property": "band gap", "method": {"name": "HSE06, without phonons or spin–orbit coupling", "program": "dft"}, "notes": ["HSE06 exaggerates a metal's splitting of the spins, and can make a half-metal of one that really has no such gap, or no moments.", "The calculation keeps the crystal's symmetry, so it could miss a gap that needs orbitals or charges to order, or atoms to pair.", "The remaining notes are on the crystal's structure and ground state.", "r²SCAN+U can choose the wrong magnetic order, or give one to a crystal that really has none."], "caution": "Some of these results are doubtful; see the notes after them.", "values": {"band_gap_eV": 0.0, "gap_of_one_spin_eV": 3.81, "sizes_of_the_largest_moments_within_atomic_spheres_μB": {"Ni": 1.19}}, "measured": ["Measured: band gap 0 eV (a metal, no gap)."], "structure": {"cell": {"a": 5.484, "c": 13.115}, "sites": [["La", "6a", 0, 0, 0.25], ["Ni", "6b", 0, 0, 0], ["O", "18e", 0.446, 0, 0.25]], "relaxed_in": "r²SCAN+U (U = 2.4 eV on Ni)", "starting_structure": "a measured one from the Crystallography Open Database"}, "ground_state": {"method": "r²SCAN+U", "program": "dft", "energy_above_hull_meV_per_atom": 0, "band_gap_eV": 0.0, "magnetic_order": "ferromagnetic"}, "notes_on_the_results": {"notes": ["The valence and conduction bands overlap, by at least 0.68 eV.", "It is a half-metal in HSE06: the minority spin has a gap of 3.81 eV, with the Fermi level about 1.5 eV above the gap's lower edge.", "In r²SCAN+U it is a half-metal too.", "The remaining notes are on the crystal's structure and ground state.", "The Ni ions lie on a symmetry axis and, by a rough count from the net moment, may have their d level partly filled, and no run started from a Jahn–Teller distortion that alternates from ion to ion. So r²SCAN+U could have missed a gap that needs such a distortion, or an order of the orbitals or charges.", "The crystal comes out as a metal with its U, which suits insulators: a U favours moments, and an order of charges or orbitals that would open a gap can be missed."], "on_the_method": {"known_error": "In our tests HSE06 and r²SCAN disagreed on which magnets are half-metals, as on Co₂MnSi and Co₂FeSi, and we have no test of one spin's gap against measurement."}}, "run_times": {"this_property": ["HSE06 single point with band energies, 2 runs (10 atoms, 5×5×5 k-mesh, bands at 10 k-points, spin-polarised): 4.2 to 5.9 min each on 16 vCPUs (AMD EPYC).", "PBEsol+U single point, 6 runs (10 atoms, 3×3×3 k-mesh, spin-polarised): 5 to 14 s each on 4 vCPUs, summing to 65 s.", "PBEsol+U search for the lowest filling of the orbitals (10 atoms, 3×3×3 k-mesh, spin-polarised, light settings): 17 s on 4 vCPUs (Intel Xeon).", "Together these used 2.8 vCPU-hours."]}}